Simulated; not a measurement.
{"formula": "Nb2Ru3Sn2", "space_group": "R3m", "property": "dielectric response", "method": {"name": "r²SCAN perturbation theory, at 0 K", "program": "dft", "known_error": "In our tests against measurements, in r²SCAN, electronic permittivities over 5, in transition metals' compounds, were typically 16% too high (12 crystals), and static ones over 40 were from 6 to 130% too high, the largest worst (8, mostly measured at room temperature)."}, "notes": ["The indices and the reflectance, at normal incidence, hold well below the gap and above the vibrations, and the polarisability is by Clausius and Mossotti's relation. A single permittivity is a mean over directions, and the single index and the reflectance follow from the mean electronic permittivity. The principal indices are listed lowest first, and the birefringence is their spread.", "Tensors have x along a and y in the plane of a and b, and a Born tensor is that of the atom at its site's listed position, with a row for each direction of the field. An element's sites are numbered in the structure's order.", "The listed frequencies are harmonic, at Γ and transverse, with each degenerate set given once. Stability away from Γ wasn't calculated.", "The static permittivity is for a cell that keeps its shape, so it leaves out any part from a piezoelectric strain.", "The values leave out spin–orbit coupling.", "The remaining notes are on the crystal's structure and ground state.", "In an intermetallic compound, boride, carbide or silicide of a transition metal, the gap in r²SCAN can be too wide as well as too narrow."], "caution": "Some of these results are doubtful; see the notes after them.", "structure": {"cell": {"a": 4.44, "c": 21.544}, "sites": [["Nb", "3a", 0, 0, 0], ["Nb", "3a", 0, 0, 0.4931], ["Ru", "3a", 0, 0, 0.1235], ["Ru", "3a", 0, 0, 0.6191], ["Ru", "3a", 0, 0, 0.8717], ["Sn", "3a", 0, 0, 0.2535], ["Sn", "3a", 0, 0, 0.7425]], "relaxed_in": "r²SCAN", "starting_structure": "a calculated one from the Open Quantum Materials Database"}, "values": {"static_permittivity": 57.7, "electronic_permittivity": 28.2, "ionic_permittivity": 29.4, "refractive_index": 5.31, "principal_refractive_indices": [5.232, 5.356, 5.356], "birefringence": 0.123, "reflectance_below_the_gap": 0.467, "electronic_polarisability_Å3_per_formula_unit": 26.4, "static_permittivity_tensor": [[59.6, 0, 0], [0, 59.6, 0], [0, 0, 53.9]], "electronic_permittivity_tensor": [[28.7, 0, 0], [0, 28.7, 0], [0, 0, 27.4]], "born_charges_e": [{"site": "Nb1", "mean": 6.02, "tensor": [[5.18, 0, 0], [0, 5.18, 0], [0, 0, 7.69]]}, {"site": "Nb2", "mean": 7.22, "tensor": [[8.19, 0, 0], [0, 8.19, 0], [0, 0, 5.27]]}, {"site": "Ru1", "mean": -7.51, "tensor": [[-7.49, 0, 0], [0, -7.49, 0], [0, 0, -7.55]]}, {"site": "Ru2", "mean": -7.89, "tensor": [[-7.84, 0, 0], [0, -7.84, 0], [0, 0, -7.98]]}, {"site": "Ru3", "mean": -4.61, "tensor": [[-4.91, 0, 0], [0, -4.91, 0], [0, 0, -4.0]]}, {"site": "Sn1", "mean": 3.67, "tensor": [[4.23, 0, 0], [0, 4.23, 0], [0, 0, 2.54]]}, {"site": "Sn2", "mean": 3.1, "tensor": [[2.63, 0, 0], [0, 2.63, 0], [0, 0, 4.02]]}], "infrared_active_frequencies_cm-1": [117, 152, 154, 176, 178, 189, 198, 212, 212, 227, 233, 236], "permittivity_that_each_adds": [2.36, 1.54, 0.07, 5.88, 7.24, 4.52, 0.01, 2.71, 0.79, 0.88, 2.23, 1.2], "other_optical_frequencies_cm-1": [], "highest_polar_longitudinal_frequency_cm-1": 283}, "ground_state": {"method": "r²SCAN", "program": "dft", "energy_above_hull_meV_per_atom": 0, "magnetic_order": "none"}, "notes_on_the_results": {"notes": ["The k-mesh may be coarse for the vibrations. It wasn't refined further, since a small error in their forces would change the static permittivity by under 4%.", "The least direct gap is only 0.92 eV in r²SCAN, whose gaps are usually too narrow, so the electronic permittivity and the figures that grow with it may be too large. In our tests r²SCAN's ε∞ was 7% above measurement in GaAs, but 29% in Cu₂O, whose band edge has d states.", "Of the 29.4 that the ions add to the mean permittivity, 7.24 comes from the vibration at 178 cm⁻¹ (kinetic energy 69% Nb and 24% Sn), 5.88 from that at 176 cm⁻¹ (55% Ru and 36% Nb) and 4.52 from that at 189 cm⁻¹ (46% Ru, 41% Nb and 13% Sn). The lowest vibration that adds 0.1 or more is at 117 cm⁻¹ (56% Sn and 36% Ru), and adds 2.36. The polar vibrations' mean frequency, weighted by what each adds and taken over inverse squares, is 177 cm⁻¹.", "The lowest optical vibration's kinetic energy is 56% Sn and 36% Ru, and the highest one's 75% Ru and 18% Nb.", "With so narrow a gap the electronic permittivity can be far off."]}, "run_times": {"this_property": ["r²SCAN DFPT Γ-point phonons, permittivity and Born charges with their ground state (7 atoms, 196 k-points, further k-points of its own for the field's response): 34 s on 16 vCPUs (AMD EPYC)."]}}